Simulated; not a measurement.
{"series": "Wet etching by HF, with 4 further water molecules: In(OH)₂(H₂O) bound to an element of group V", "what_changes": "the group that leaves", "about": "These values are gathered from the members' own records, and the series may have further members that aren't given here. A pair of members is compared in the methods that have both. The methods disagree on it if two put it in opposite orders, each by more than any stated margin, and it's otherwise too close to tell if one is within that margin. Signs are counted likewise. A percentage is null where the mean size is within the margin. Agreement between methods doesn't show that they're right.", "quantities": [{"quantity": "the free-energy barrier at 25 °C, in kJ/mol, as the largest rise from the separate reactants, their complex or an intermediate", "methods_and_checks": ["Each cluster is a free molecule, whose name gives the bond that breaks after a dash, or as atoms 1 and 2 of its SMILES, and one step's rate isn't a film's etch rate. The functionals' values are def2-TZVPD single points by PySCF 2.15.1, in SMD water unless another continuum is named, on B3LYP-D4's structures, which a learned potential proposed, and with B3LYP-D4's vibrations. Any CCSD(T) is Psi4 1.11's DLPNO, with MP2's correction to the basis limit and ωB97M-V's solvation. The separate reactants are the cluster alone, and the etchant with its waters, each at 1 mol/L but for water, which is pure. Every method's barrier is along the path whose top is the lowest found by ωB97M-V, though it may start from a minimum beside that path, and every method's highest free energy is on that same path, which needn't be the lowest by the other methods. These calculations missed their check against measurements. ωB97M-V's barriers are 13 kJ/mol (17%) off on average for molecules in water, and order 49 of 53 clearly different pairs rightly, but its differences are about as far off as the measured ones are large. Against films' etch rates it's 27 kJ/mol (30%) off for Si, Ge and their compounds, and 44 (54%) too low for metals' oxides. It orders only 24 of 35 clear pairs of films rightly, and wrongly makes nitride faster than silica in dilute HF, and Ge slower than Si in H₂O₂.", "A metal starts with at most four neighbours here, fewer than it has in many solids, and so may react far more easily than its film. Its levels include its uptake of water, which is taken to be fast, so they aren't like for like with a nonmetal's. It can take up only the case's own few waters, which it shares with any second metal, so it may still have too few."], "members": [{"member": "In(OH)₂(H₂O)–PH₂", "note": "Binding first.", "ωB97M-V": 83.2, "PBE0-D3(BJ)": 75.5, "r²SCAN-D4": 71.1, "LC-ωPBE-D3(BJ)": 65.6, "ωB97M-V in C-PCM": 94.8}, {"member": "In(OH)₂(H₂O)–AsH₂", "note": "Binding first.", "ωB97M-V": 100.5, "PBE0-D3(BJ)": 98.9, "r²SCAN-D4": 88.1, "LC-ωPBE-D3(BJ)": 86.4, "ωB97M-V in C-PCM": 106.8}], "agreement": {"margin": 4.0, "all methods": {"on_each_member's_sign": {"agree": 2, "disagree": 0}, "on_each_pair's_order": {"agree": 1, "disagree": 0}}, "PBE0-D3(BJ) against ωB97M-V": {"on_each_member's_sign": {"agree": 2, "disagree": 0}, "on_each_pair's_order": {"agree": 1, "disagree": 0}, "mean_difference": -4.65, "mean_absolute_difference_as_percent_of_the_mean_size": 5.1, "mean_absolute_difference_in_changes_between_members_as_percent_of_their_mean_size": 35.3}, "r²SCAN-D4 against ωB97M-V": {"on_each_member's_sign": {"agree": 2, "disagree": 0}, "on_each_pair's_order": {"agree": 1, "disagree": 0}, "mean_difference": -12.3, "mean_absolute_difference_as_percent_of_the_mean_size": 13.3, "mean_absolute_difference_in_changes_between_members_as_percent_of_their_mean_size": 1.7}, "LC-ωPBE-D3(BJ) against ωB97M-V": {"on_each_member's_sign": {"agree": 2, "disagree": 0}, "on_each_pair's_order": {"agree": 1, "disagree": 0}, "mean_difference": -15.9, "mean_absolute_difference_as_percent_of_the_mean_size": 17.3, "mean_absolute_difference_in_changes_between_members_as_percent_of_their_mean_size": 20.2}, "ωB97M-V in C-PCM against ωB97M-V": {"on_each_member's_sign": {"agree": 2, "disagree": 0}, "on_each_pair's_order": {"agree": 1, "disagree": 0}, "mean_difference": 8.95, "mean_absolute_difference_as_percent_of_the_mean_size": 9.7, "mean_absolute_difference_in_changes_between_members_as_percent_of_their_mean_size": 30.6}}}, {"quantity": "the path's highest free energy above the separate reactants at 25 °C, in kJ/mol", "methods_and_checks": ["Each cluster is a free molecule, whose name gives the bond that breaks after a dash, or as atoms 1 and 2 of its SMILES, and one step's rate isn't a film's etch rate. The functionals' values are def2-TZVPD single points by PySCF 2.15.1, in SMD water unless another continuum is named, on B3LYP-D4's structures, which a learned potential proposed, and with B3LYP-D4's vibrations. Any CCSD(T) is Psi4 1.11's DLPNO, with MP2's correction to the basis limit and ωB97M-V's solvation. The separate reactants are the cluster alone, and the etchant with its waters, each at 1 mol/L but for water, which is pure. Every method's barrier is along the path whose top is the lowest found by ωB97M-V, though it may start from a minimum beside that path, and every method's highest free energy is on that same path, which needn't be the lowest by the other methods. These calculations missed their check against measurements. ωB97M-V's barriers are 13 kJ/mol (17%) off on average for molecules in water, and order 49 of 53 clearly different pairs rightly, but its differences are about as far off as the measured ones are large. Against films' etch rates it's 27 kJ/mol (30%) off for Si, Ge and their compounds, and 44 (54%) too low for metals' oxides. It orders only 24 of 35 clear pairs of films rightly, and wrongly makes nitride faster than silica in dilute HF, and Ge slower than Si in H₂O₂.", "A metal starts with at most four neighbours here, fewer than it has in many solids, and so may react far more easily than its film. Its levels include its uptake of water, which is taken to be fast, so they aren't like for like with a nonmetal's. It can take up only the case's own few waters, which it shares with any second metal, so it may still have too few."], "members": [{"member": "In(OH)₂(H₂O)–PH₂", "ωB97M-V": 44.4, "PBE0-D3(BJ)": 40.3, "r²SCAN-D4": 25.8, "LC-ωPBE-D3(BJ)": 31.4, "ωB97M-V in C-PCM": 41.7}, {"member": "In(OH)₂(H₂O)–AsH₂", "ωB97M-V": 62.3, "PBE0-D3(BJ)": 55.8, "r²SCAN-D4": 42.8, "LC-ωPBE-D3(BJ)": 49.7, "ωB97M-V in C-PCM": 60.5}], "agreement": {"margin": 4.0, "all methods": {"on_each_member's_sign": {"agree": 2, "disagree": 0}, "on_each_pair's_order": {"agree": 1, "disagree": 0}}, "PBE0-D3(BJ) against ωB97M-V": {"on_each_member's_sign": {"agree": 2, "disagree": 0}, "on_each_pair's_order": {"agree": 1, "disagree": 0}, "mean_difference": -5.3, "mean_absolute_difference_as_percent_of_the_mean_size": 9.9, "mean_absolute_difference_in_changes_between_members_as_percent_of_their_mean_size": 13.4}, "r²SCAN-D4 against ωB97M-V": {"on_each_member's_sign": {"agree": 2, "disagree": 0}, "on_each_pair's_order": {"agree": 1, "disagree": 0}, "mean_difference": -19.0, "mean_absolute_difference_as_percent_of_the_mean_size": 35.7, "mean_absolute_difference_in_changes_between_members_as_percent_of_their_mean_size": 5.0}, "LC-ωPBE-D3(BJ) against ωB97M-V": {"on_each_member's_sign": {"agree": 2, "disagree": 0}, "on_each_pair's_order": {"agree": 1, "disagree": 0}, "mean_difference": -12.8, "mean_absolute_difference_as_percent_of_the_mean_size": 24.0, "mean_absolute_difference_in_changes_between_members_as_percent_of_their_mean_size": 2.2}, "ωB97M-V in C-PCM against ωB97M-V": {"on_each_member's_sign": {"agree": 2, "disagree": 0}, "on_each_pair's_order": {"agree": 1, "disagree": 0}, "mean_difference": -2.25, "mean_absolute_difference_as_percent_of_the_mean_size": 4.2, "mean_absolute_difference_in_changes_between_members_as_percent_of_their_mean_size": 5.0}}}, {"quantity": "the free energy of the whole reaction with the neutral reagent, between separate molecules with no explicit water at 25 °C, in kJ/mol", "methods_and_checks": ["Each cluster is a free molecule, whose name gives the bond that breaks after a dash, or as atoms 1 and 2 of its SMILES, and one step's rate isn't a film's etch rate. The functionals' values are def2-TZVPD single points by PySCF 2.15.1, in SMD water unless another continuum is named, on B3LYP-D4's structures, which a learned potential proposed, and with B3LYP-D4's vibrations. Any CCSD(T) is Psi4 1.11's DLPNO, with MP2's correction to the basis limit and ωB97M-V's solvation. The separate reactants are the cluster alone, and the etchant with its waters, each at 1 mol/L but for water, which is pure.", "Against eight measured equilibria, ωB97M-V's net reactions are 28 kJ/mol (109%) too favourable for the four in which HF replaces a borate's OH, and 6 (47%) off on average for the rest.", "Against the NBS tables (Wagman et al., J. Phys. Chem. Ref. Data 11, Suppl. 2, 1982), ωB97M-V in SMD hydrates a lone HF 14 kJ/mol (43%) too weakly, and a water 4 kJ/mol (16%) too strongly, which by itself makes the side with HF too high."], "members": [{"member": "In(OH)₂(H₂O)–PH₂", "ωB97M-V": -19.4, "PBE0-D3(BJ)": -7.4, "r²SCAN-D4": -18.3, "LC-ωPBE-D3(BJ)": -23.5, "CCSD(T)": -17.1, "ωB97M-V in C-PCM": -15.3}, {"member": "In(OH)₂(H₂O)–AsH₂", "ωB97M-V": -2.2, "PBE0-D3(BJ)": 9.6, "r²SCAN-D4": -1.9, "LC-ωPBE-D3(BJ)": -8.7, "CCSD(T)": 0.4, "ωB97M-V in C-PCM": 1.5}], "agreement": {"margin": 4.0, "all methods": {"on_each_member's_sign": {"agree": 1, "disagree": 1}, "on_each_pair's_order": {"agree": 1, "disagree": 0}}, "PBE0-D3(BJ) against ωB97M-V": {"on_each_member's_sign": {"agree": 1, "disagree": 0, "too_close_to_tell": 1}, "on_each_pair's_order": {"agree": 1, "disagree": 0}, "mean_difference": 11.9, "mean_absolute_difference_as_percent_of_the_mean_size": 110.2, "mean_absolute_difference_in_changes_between_members_as_percent_of_their_mean_size": 1.2}, "r²SCAN-D4 against ωB97M-V": {"on_each_member's_sign": {"agree": 1, "disagree": 0, "too_close_to_tell": 1}, "on_each_pair's_order": {"agree": 1, "disagree": 0}, "mean_difference": 0.7, "mean_absolute_difference_as_percent_of_the_mean_size": 6.5, "mean_absolute_difference_in_changes_between_members_as_percent_of_their_mean_size": 4.7}, "LC-ωPBE-D3(BJ) against ωB97M-V": {"on_each_member's_sign": {"agree": 1, "disagree": 0, "too_close_to_tell": 1}, "on_each_pair's_order": {"agree": 1, "disagree": 0}, "mean_difference": -5.3, "mean_absolute_difference_as_percent_of_the_mean_size": 49.1, "mean_absolute_difference_in_changes_between_members_as_percent_of_their_mean_size": 14.0}, "CCSD(T) against ωB97M-V": {"on_each_member's_sign": {"agree": 1, "disagree": 0, "too_close_to_tell": 1}, "on_each_pair's_order": {"agree": 1, "disagree": 0}, "mean_difference": 2.45, "mean_absolute_difference_as_percent_of_the_mean_size": 22.7, "mean_absolute_difference_in_changes_between_members_as_percent_of_their_mean_size": 1.7}, "ωB97M-V in C-PCM against ωB97M-V": {"on_each_member's_sign": {"agree": 1, "disagree": 0, "too_close_to_tell": 1}, "on_each_pair's_order": {"agree": 1, "disagree": 0}, "mean_difference": 3.9, "mean_absolute_difference_as_percent_of_the_mean_size": 36.1, "mean_absolute_difference_in_changes_between_members_as_percent_of_their_mean_size": 2.3}}}]}